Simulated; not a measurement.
{"formula": "SrHg2CdF8", "space_group": "I-4m2", "property": "orbital make-up of the electronic states", "method": {"name": "r²SCAN, with Löwdin's projections of the states", "program": "our DFT code", "known_error": "In our tests on 61 crystals, our DFT code and VASP agreed within 0.05 eV on a centre and 1 point on a share nine times in ten, but another choice of orbitals often changes a share by 10 to 60% of itself, and typically moves a centre by 0.1 eV, or by 0.3 for an early metal's d and 0.7 for a metal's p."}, "notes": ["Our DFT code projects the states on free atoms' orbitals, made orthogonal by Löwdin's method, and our own script averages over energy, so counts and shares are approximate.", "A shell's centre is the mean energy of the middle 80% of its filled states, over all its element's atoms, and its marks are the means around their 10% and 90% points. Its count includes its share of the bonds, so a formally empty shell has one too.", "What a shell has below the lowest energy that is counted, as in the 2s bands of N, O and F, is left out, so its count can be short.", "In our tests against measurement (in arXiv:1505.05245 and arXiv:2007.11150), r²SCAN put the d states of Zn and Cd 1.6 to 3.2 eV too high.", "Energies are from the valence-band top, and states are counted down to −12 eV, or −17 for Hg 5d and Cd 4d. A shell may have gaps between its marks, so its centre is a mean and needn't be a level. Weight in a distant band can pull a mark far out, and the centre too.", "The shares of the highest filled and the lowest empty state are means over any states that are degenerate with them. Those within 0.3 eV can differ, since a flatter band nearby can outweigh that state.", "The empty d shell of Sr is projected on for the shares, and not for the counts.", "The d shell of Sr is wide enough to take in part of the neighbours' states, so its weight in the filled states can be too high.", "These states are calculated without spin–orbit coupling, which would split Hg 5d.", "The remaining notes are on the crystal's structure and ground state.", "The gap of a halide in r²SCAN is typically 25 to 35% too narrow, by our tests.", "With spin–orbit coupling a gap in r²SCAN is usually too narrow, so it needn't be nearer the real one than the gap without."], "caution": "Some of these results are doubtful; see the notes after them.", "structure": {"cell": {"a": 5.567, "c": 11.148}, "sites": [["Sr", "2a", 0, 0, 0], ["Hg", "2b", 0, 0, 0.5], ["Hg", "2c", 0, 0.5, 0.25], ["Cd", "2d", 0, 0.5, 0.75], ["F", "16j", 0.2415, 0.25, 0.629]], "relaxed_in": "r²SCAN", "starting_structure": "a calculated one from the Alexandria database"}, "values": {"filled_shells": {"Hg 5d": {"electrons_per_atom": 9.9, "centre_eV": -3.28, "lower_mark_eV": -4.4, "upper_mark_eV": -0.6}, "Cd 4d": {"electrons_per_atom": 10.0, "centre_eV": -5.04, "lower_mark_eV": -5.4, "upper_mark_eV": -2.9}, "F 2p": {"electrons_per_atom": 5.7, "centre_eV": -1.88, "lower_mark_eV": -4.1, "upper_mark_eV": -0.4}}, "shares_within_0.3_eV_of_the_valence_band_top_percent": {"F 2p": 72, "Hg 5d": 26, "Cd 4d": 1, "the rest": 1}, "shares_within_0.3_eV_of_the_conduction_band_bottom_percent": {"F 2p": 10, "the rest": 90}, "shares_of_the_highest_filled_state_percent": {"F 2p": 73, "Hg 5d": 27}, "shares_of_the_lowest_empty_state_percent": {"F 2p": 7, "the rest": 93}}, "ground_state": {"method": "r²SCAN", "program": "our DFT code", "energy_above_hull_meV_per_atom": 11, "magnetic_order": "none"}, "notes_on_the_results": {"notes": ["The rest of the states lies in shells that aren't named, such as most elements' outer s, or in no orbital, as between the atoms. At the conduction-band bottom it is so large that the named shells are a poor description. Most metals' empty p shells aren't projected on, so their neighbours' counts and shares take in part of that weight."]}, "run_times": {"this_property": ["Our DFT code, r²SCAN single point with density of states, 2 runs (12 atoms, 5×5×5 k-mesh, 11×11×11 k-mesh for the density of states): 24 to 30 s each on 16 vCPUs (Intel Xeon).", "Of these, the runs added for the analysis of the shells (methods run: r²SCAN) used 8.0 vCPU-minutes.", "Of these, the runs added for the analysis of the band edges (methods run: r²SCAN) used 6.4 vCPU-minutes.", "A calculation may also rest on runs that weren't added for it."]}}